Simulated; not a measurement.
{"formula": "Mg2Pd6B", "space_group": "P4/mmm", "property": "relaxed structure and formation energy", "method": {"name": "r²SCAN", "program": "dft", "known_error": "On alloys and other crystals with few anions or none in our tests, it missed measured formation enthalpies by 0.05 eV per atom and volumes by 1.5% on average. Its competing phases and elements may have used any of our builds. Put on one zero, their energies agreed within 0.13 meV per atom in nine of ten, but about one magnetic run in fifty ended in another state."}, "notes": ["A learned potential took the relaxation's first steps, and DFT finished it. No distortion of lower symmetry was looked for, except any that an order of spins or orbitals brings, so the crystal may be unstable against one.", "The hull is built from a list of measured and predicted phases of these elements, in the same method. Most of those were relaxed by a learned potential and then loosely by DFT, which in a few left the potential's cell as it was.", "In our tests the cohesive energies of 22 transition metals missed by 0.4 eV per atom on average, and a compound carries its elements' errors in proportion.", "The states at the Fermi level are averaged over about 0.1 eV.", "A label such as Pd1 counts that element's sites, in the structure's order."], "structure": {"cell": {"a": 4.161, "c": 7.622}, "sites": [["Mg", "2g", 0, 0, 0.2607], ["Pd", "2e", 0, 0.5, 0.5], ["Pd", "2f", 0, 0.5, 0], ["Pd", "2h", 0.5, 0.5, 0.265], ["B", "1c", 0.5, 0.5, 0]], "relaxed_in": "r²SCAN", "before_relaxation": {"source": "a calculated one, made by putting other elements into a structure from the Materials Project or the Crystallography Open Database and relaxing it with the learned potential PET-OMat", "space_group": "P4/mmm", "cell": {"a": 4.187, "c": 7.722}, "sites": [["Mg", "2g", 0, 0, 0.2617], ["Pd", "2e", 0, 0.5, 0.5], ["Pd", "2f", 0, 0.5, 0], ["Pd", "2h", 0.5, 0.5, 0.2639], ["B", "1c", 0.5, 0.5, 0]]}}, "values": {"formation_energy_eV_per_atom": -0.53, "energy_above_hull_meV_per_atom": 68, "cohesive_energy_eV_per_atom": 4.33, "band_gap_eV": 0.0, "states_at_fermi_level_per_eV_per_atom": 0.3, "unenhanced_sommerfeld_coefficient_mJ_per_K2_per_mol_of_atoms": 0.72, "density_g_per_cm3": 8.78, "volume_Å3_per_atom": 14.66, "magnetic_order": "none", "dimensions_of_bonding": 3, "is_polar": false, "nearest_neighbours_Å": {"Pd–B": 2.02, "Pd–Pd": 2.75, "Mg–Pd": 2.77}, "neighbours": {"Mg": "12 Pd (4 at 2.77, 4 at 2.88 and 4 at 2.94 Å) [cuboctahedron]", "Pd1": "8 Pd (4 at 2.75 and 4 at 2.94 Å) and 4 Mg at 2.77 Å [cuboctahedron]", "Pd2": "2 B at 2.08 Å (180° apart), 4 Mg at 2.88 Å and 8 Pd (4 at 2.90 and 4 at 2.94 Å)", "Pd3": "1 B at 2.02 Å, 8 Pd (4 at 2.75 and 4 at 2.90 Å) and 4 Mg at 2.94 Å", "B": "6 Pd (2 at 2.02 and 4 at 2.08 Å) [BPd₆ octahedron]"}, "shortest_distances_of_other_pairs_Å": {"Mg–Mg": 3.65}, "lowest_mixture_of_other_formulas": [{"formula": "MgPd2", "space_group": "Pnma", "share_of_atoms": 0.667, "formation_energy_eV_per_atom": -0.587, "structure_is_from": "the Materials Project"}, {"formula": "Pd2B", "space_group": "Pnnm", "share_of_atoms": 0.333, "formation_energy_eV_per_atom": -0.277, "structure_is_from": "the Materials Project"}], "energy_above_that_mixture_meV_per_atom": -46}, "notes_on_the_results": {"notes": ["The formation energy is relative to hcp Mg, fcc Pd (ferromagnetic in r²SCAN, unlike the real metal; the moments lower that metal by about 10 meV per Pd atom) and α-rhombohedral B.", "The crystal lies 68 meV per atom above another structure of this formula, one from Alexandria in space group Fm-3m. That structure has a formation energy of −0.598 eV per atom and 14.5 Å³ per atom, and is listed with 9 atoms in its primitive cell. On its own mesh of k-points, that structure's gap is zero in r²SCAN.", "No lower state came from starting with parallel spins."]}, "run_times": {"relaxation_and_ground_state": ["The learned potential PET-MAD, first guess at the structure, which DFT may not use (9 atoms): 12 s on 4 vCPUs (AMD EPYC).", "r²SCAN single point, 5 runs (9 atoms): from 8 s (294 k-points, light settings) to 13 s (294 k-points, spin-polarised, light settings) on 4 vCPUs (AMD EPYC), summing to 54 s.", "r²SCAN relaxation (9 atoms, 294 k-points, 6 steps): 17 s on 4 vCPUs (AMD EPYC).", "r²SCAN single point with band energies (9 atoms, 384 k-points, bands at 165 k-points): 9 s on 16 vCPUs (AMD EPYC).", "Together these used 7.9 vCPU-minutes."]}}